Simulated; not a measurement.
{"formula": "CuInTe2", "space_group": "I-42d", "property": "the elastic constants, and the bulk, shear and Young's moduli", "method": {"name": "small strains, starting from the crystal as relaxed in optB88-vdW", "program": "VASP 6.6.1", "run_in": "optB88-vdW", "as_run": ["VASP strained the relaxed crystal, in optB88-vdW."], "in_general": "The cell is strained slightly along each independent direction, its atoms are relaxed, and the elastic constants are read from the stresses, in the ground state's own method and magnetic order. The moduli are Hill's means for a dense polycrystal at 0 K. They say how a perfect crystal gives at first, and nothing of when it yields or breaks. Our DFT code, VASP or ABINIT gives the forces and stresses, and our own scripts fit the constants to them. Outside our DFT code they also relax the atoms, and they correct VASP's stress for its cutoff."}, "notes": ["VASP strained the relaxed crystal, in optB88-vdW."], "structure": {"cell": {"a": 6.285, "c": 12.62}, "sites": [["Cu", "4a", 0, 0, 0], ["In", "4b", 0, 0, 0.5], ["Te", "8d", 0.2147, 0.25, 0.125]], "relaxed_in": "optB88-vdW", "starting_structure": "a measured one from the Crystallography Open Database"}, "values": {"bulk_modulus_in_GPa": 44, "shear_modulus_in_GPa": 18, "Young's_modulus_in_GPa": 48}, "notes_on_the_results": {"notes": ["Elastic constants in GPa (atoms relaxed under strains of about 2%, x along a and y in the plane of a and b): C₁₁ = 59.0, C₁₂ = 37.2, C₁₃ = 36.3, C₃₃ = 58.8, C₄₄ = 25.3, C₆₆ = 25.7.", "A polycrystal, by Hill's mean: bulk modulus 44.1 GPa, shear modulus 18.3 GPa, Young's modulus 48.1 GPa, Poisson's ratio 0.32."]}, "run_times": {"this_calculation": ["The learned potential PET-OMat, finite-difference Hessian to precondition DFT's relaxation, 4 runs (8 atoms): 8 to 9 s each on 4 vCPUs (Intel Xeon), summing to 35 s.", "VASP, optB88-vdW relaxation in a fixed cell for the elastic constants, 4 runs (8 atoms, 11×11×11 k-mesh): from 11 min (2 steps) to 49 min (3 steps) on 16 vCPUs, summing to 1.7 h.", "Together these used 27 vCPU-hours."]}}